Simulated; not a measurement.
{"formula": "InTaVO6", "space_group": "C2/c", "property": "magnetic ordering temperature, exchange couplings and magnons", "method": {"name": "r²SCAN+U (U = 1 eV on V) fit to collinear orders' energies, with a classical Monte Carlo", "program": "The DFT code and UppASD 6.0.2", "known_error": "On oxides and fluorides with a U it was mostly too low, and came within a quarter of the measured ordering temperature for 7 of 9 in our first test but only 1 of 11 in a second, where it gave 0.1 to 2 times the measured one, and it was far too high for a ferromagnetic iodide."}, "notes": ["The couplings are from the energies of collinear orders, with the relaxed crystal held. 16 runs were made, in cells of up to 36 atoms. The k-meshes have 24 to 48 points.", "The Curie–Weiss temperature is much rougher than an ordering temperature, and can have the wrong sign where couplings compete.", "A coupling's neighbours are the number of such pairs that an atom of its first site has, on average.", "With the same couplings, quantum spins S would have mean-field and Curie–Weiss temperatures (S + 1)/S times as large as these classical ones.", "With a U the couplings and magnons may still be too strong. Classical spins order too low, which can hide that in the temperature.", "The values leave out spin–orbit coupling.", "The remaining notes are on the crystal's structure and ground state.", "r²SCAN+U can choose the wrong magnetic order, or give one to a crystal that really has none.", "A U can give moments to a compound with one d electron that really has none, as it does the metal SrVO₃, and VO₂, whose ions really pair.", "With a U, an order of the d orbitals can distort a crystal far more than it really does."], "values": {"curie_temperature_K": 14, "mean_field_temperature_K": 17, "curie_weiss_temperature_K": 17, "model_keeps_the_order": true, "magnon_bandwidth_meV": 13, "spin_wave_stiffness_meV_Å2": 41, "exchange_stiffness_pJ_per_m": 0.16, "mean_spins_with_what_they_induce_μB": {"V": 1.0}, "chief_couplings": [{"pair": "V–V", "distance_Å": 5.05, "neighbours": 2, "J_meV": 0.36}, {"pair": "V–V", "distance_Å": 5.12, "neighbours": 4, "J_meV": 0.45}, {"pair": "V–V", "distance_Å": 5.44, "neighbours": 2, "J_meV": 0.09}, {"pair": "V–V", "distance_Å": 5.47, "neighbours": 2, "J_meV": 0.43}, {"pair": "V–V", "distance_Å": 5.47, "neighbours": 2, "J_meV": 0.41}, {"pair": "V–V", "distance_Å": 7.41, "neighbours": 2, "J_meV": 0.03}]}, "structure": {"cell": {"a": 5.05, "b": 8.907, "c": 9.199, "beta": 90.53}, "sites": [["In", "4a", 0, 0, 0], ["Ta", "4e", 0, 0.3387, 0.25], ["V", "4e", 0, 0.6657, 0.25], ["O", "8f", 0.1472, 0.4976, 0.6336], ["O", "8f", 0.1728, 0.1757, 0.6338], ["O", "8f", 0.1885, 0.1759, 0.1384]], "relaxed_in": "r²SCAN+U (U = 1 eV on V)", "starting_structure": "a calculated one from the Alexandria database"}, "ground_state": {"method": "r²SCAN+U", "program": "dft", "energy_above_hull_meV_per_atom": 55, "magnetic_order": "ferromagnetic"}, "notes_on_the_results": {"notes": ["They are fitted to E = −Σ J e·e over pairs of unit vectors, so a positive J favours parallel spins. There are 7 couplings, out to 9.2 Å, which take in those of longer bonds. Of the couplings, 1 is too small to tell from none, and taken as none. The fit has no separate term for 10 bonds within that reach, the shortest at 7.47 Å, so their couplings are either missing or taken in by others. The fit misses the energies by 0.00 meV per spin, where those energies span 3.0 meV per spin.", "All of one atom's couplings add up to: V +4.46 meV.", "In the model this order is stable against every small turn, so no spiral, canting or other order lies lower.", "The magnons are from linear spin-wave theory without anisotropy. Their stiffness is the geometric mean of three principal values that run from 33 to 46 meV Å².", "The remaining notes are on the crystal's structure and ground state.", "The crystal's relaxation began in space group P-31c with 18 atoms in the primitive cell, and didn't keep that symmetry."]}, "run_times": {"this_property": ["r²SCAN+U single point, 2 runs (18 atoms, 48 k-points, spin-polarised): 18 to 27 s each on 4 vCPUs (AMD EPYC).", "r²SCAN+U single point, 14 runs (36 atoms, spin-polarised): from 11 s (24 k-points) to 28 s (36 k-points) on 16 vCPUs (AMD EPYC), summing to 4.3 min.", "UppASD, classical Heisenberg Monte Carlo temperature scan with the model's ground state and spin waves (2 spins and 14 couplings per cell, supercells of some thousands of spins): 22 s on 16 vCPUs (AMD EPYC).", "Together these used 78 vCPU-minutes."]}}